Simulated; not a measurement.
{"formula": "LaRhPdSi2", "space_group": "I-4m2", "property": "relaxed structure and formation energy", "method": {"name": "r²SCAN", "program": "dft", "known_error": "On alloys and other crystals with few anions or none in our tests, it missed measured formation enthalpies by 0.05 eV per atom and volumes by 1.5% on average. Its competing phases and elements may have used any of our builds. Put on one zero, their energies agreed within 0.13 meV per atom in nine of ten, but about one magnetic run in fifty ended in another state."}, "notes": ["A learned potential took the relaxation's first steps, and DFT finished it. No distortion of lower symmetry was looked for, except any that an order of spins or orbitals brings, so the crystal may be unstable against one.", "The hull is built from a list of measured and predicted phases of these elements, in the same method. Most of those were relaxed by a learned potential and then loosely by DFT, which in a few left the potential's cell as it was.", "In our tests the cohesive energies of 22 transition metals missed by 0.4 eV per atom on average, and a compound carries its elements' errors in proportion.", "The states at the Fermi level are averaged over about 0.1 eV.", "The formation energy is relative to double hcp La, fcc Rh, fcc Pd (ferromagnetic in r²SCAN, unlike the real metal; the moments lower that metal by about 10 meV per Pd atom) and diamond Si.", "Our list of phases has no other structure of this formula, so none was compared."], "structure": {"cell": {"a": 4.192, "c": 10.153}, "sites": [["La", "2a", 0, 0, 0], ["Rh", "2c", 0, 0.5, 0.25], ["Pd", "2d", 0, 0.5, 0.75], ["Si", "4e", 0, 0, 0.3769]], "relaxed_in": "r²SCAN", "before_relaxation": {"source": "a calculated one from the Alexandria database", "space_group": "I-4m2", "cell": {"a": 4.189, "c": 10.237}, "sites": [["La", "2a", 0, 0, 0], ["Rh", "2c", 0, 0.5, 0.25], ["Pd", "2d", 0, 0.5, 0.75], ["Si", "4e", 0, 0, 0.3794]]}}, "values": {"formation_energy_eV_per_atom": -0.991, "energy_above_hull_meV_per_atom": 52, "cohesive_energy_eV_per_atom": 5.55, "band_gap_eV": 0.0, "states_at_fermi_level_per_eV_per_atom": 0.72, "unenhanced_sommerfeld_coefficient_mJ_per_K2_per_mol_of_atoms": 1.7, "density_g_per_cm3": 7.53, "volume_Å3_per_atom": 17.84, "magnetic_order": "none", "dimensions_of_bonding": 3, "is_polar": false, "nearest_neighbours_Å": {"Pd–Si": 2.46, "Rh–Si": 2.46, "La–Si": 3.22}, "neighbours": {"La": "8 Si at 3.22 Å, 4 Rh at 3.29 Å and 4 Pd at 3.29 Å [2 more Si at 3.83 Å]", "Rh": "4 Si at 2.46 Å, 4 Pd at 2.96 Å and 4 La at 3.29 Å", "Pd": "4 Si at 2.46 Å, 4 Rh at 2.96 Å and 4 La at 3.29 Å", "Si": "2 Rh at 2.46 Å, 2 Pd at 2.46 Å, 1 Si at 2.50 Å and 4 La at 3.22 Å [1 more La at 3.83 Å]"}, "lowest_mixture_of_other_formulas": [{"formula": "LaPd2Si2", "space_group": "I4/mmm", "share_of_atoms": 0.5, "formation_energy_eV_per_atom": -0.958, "structure_is_from": "the Materials Project"}, {"formula": "LaRh2Si2", "space_group": "I4/mmm", "share_of_atoms": 0.5, "formation_energy_eV_per_atom": -1.129, "structure_is_from": "the Materials Project"}], "energy_above_that_mixture_meV_per_atom": 52}, "notes_on_the_results": {"notes": ["No lower state came from starting with parallel or opposed spins. The first, coarse run had moments, which died in the relaxation."]}, "run_times": {"relaxation_and_ground_state": ["The learned potential PET-MAD, first guess at the structure, which DFT may not use (5 atoms): 15 s on 4 vCPUs (AMD EPYC).", "r²SCAN single point, 11 runs: from 8 s (5 atoms, 392 k-points, light settings) to 63 s (10 atoms, 216 k-points, spin-polarised, light settings) on 4 vCPUs (AMD EPYC), summing to 3.2 min.", "r²SCAN single point (10 atoms, 256 k-points, spin-polarised, light settings): 15 s on 16 vCPUs (AMD EPYC).", "r²SCAN relaxation, 2 runs (5 atoms, 512 k-points, spin-polarised, 5 steps): 12 to 14 s each on 16 vCPUs (AMD EPYC).", "r²SCAN relaxation (5 atoms, 972 k-points, 5 steps): 20 s on 4 vCPUs (AMD EPYC).", "r²SCAN single point with band energies (5 atoms, 512 k-points, bands at 210 k-points): 27 s on 4 vCPUs (AMD EPYC).", "Together these used 28 vCPU-minutes."]}}